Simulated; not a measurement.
{"material": "TaCr₂ on AlGaN₂(000-1)", "family": "contacts to nitride semiconductors", "design": {"semiconductor": "AlGaN2", "face": "(000-1)", "contact": "TaCr2"}, "name": "TaCr₂ on AlGaN₂(000-1)", "semiconductor": "AlGaN2", "semiconductor_face": "(000-1)", "contact": "TaCr2", "contact_structure": "relaxed from COD 1527318", "contact_space_group": "P6_3/mmc", "spin": "none, so any magnetic order is left out", "terminating_element": null, "segregated_element": null, "method": "Periodic cells of alternating semiconductor and contact, each with two interfaces and its own orientation of the contact, which takes the strain. The learned potential PET-MAD chose each cell's endings and arrangement. Our DFT code then relaxed all but the semiconductor's middle in r²SCAN (PAW, 480 eV). A barrier joins r²SCAN's Fermi level to the bulk's HSE06 band edges through the electrostatic potential in that middle, with spin–orbit coupling in the valence edge. It is the named face's, and the interface energy is the mean of that face's and the opposite one's. The interface energy is against the bulk semiconductor and the strained contact, whose strain energy is the learned potential's, at the chemical potentials given, which are in the middle of any range that is left free, and against the pure element for any added atoms. That with no reservoir has each cell at the potentials that favour it least, of those that the two crystals allow with the difference between the two mixed elements held as given. A relaxation has settled once its forces are under 0.12 eV/Å and the next step promises under 0.03 eV, or once they are under 0.35 eV/Å and two steps have gained under 0.03 eV.", "check_against_measurements": {"summary": "This method failed its comparison with measurements on such contacts. Against published electron barriers of 13 contacts on GaN and AlN, it was 1.16 eV off (root mean square), though studies of n-type and p-type layers differ by more than that among themselves. Within one study, the difference between two contacts was 1.00 eV off, which is worse than the 0.42 eV of predicting none. AlGaN₂, BN, most compounds and interface energies are unchecked. That comparison came before the search was made to favour stoichiometric faces, and a rerun of most of its cases was still worse than predicting none. The calculated gaps of GaN and AlN are 3.15 and 5.61 eV, against a measured 3.43 (Liu et al., MRS Proceedings) and 6.02 (Physical Review B 82, 075208, 2010). So these values are this method's, and aren't known to be a real contact's.", "properties": {}}, "notes": ["with one cell, the barrier is that of the arrangement found, and another search could give a different one", "across this face the ordered alloy is a stack of pure planes, and each face is tried with only three of its four endings, so which parent compound's layer the contact meets, and a surplus of up to a plane, needn't be a preference", "on this polar face the barrier is rough, as the potential's slope in the semiconductor's middle is followed in a straight line to the face", "every interface is clean and at 0 K; the search lets the outer 3 to 4 Å of each crystal mix, which for a reactive metal can take up most or all of the contact, as that may be only 11 Å thick", "the search is short and can miss the lowest arrangement, and the barriers have no image lowering or band bending", "the k-mesh is shifted to leave out the zone's centre, so states at a band's very edge aren't sampled; a negative barrier means that the Fermi level lies in the band, and its size is rough", "VASP supplied the band edges' small steps from the k-mesh to the true extrema, and the spin–orbit shift", "the two mixed elements' chemical potentials differ as the energies of formation of AlN and GaN do, or as nearly as the contact allows", "in choosing the cells, any more or less N than a stoichiometric face has was priced at whichever end of the semiconductor's range of chemical potentials favours it least", "AlGaN₂ is an ordered crystal, which stands for the alloy with equal parts", "the search could add or remove outer atoms, so the element that meets the contact needn't be the one that usually ends this face"], "caution": "Some of these results are doubtful; see the notes after them.", "electron_barrier_eV": 1.98, "hole_barrier_eV": 2.21, "hse06_band_gap_eV": 4.18, "interface_energy_J_per_m2": 1.54, "interface_energy_with_no_reservoir_J_per_m2": 2.35, "values_are": "means over the cells", "cells_without_a_result": 0, "barrier_standard_error_eV": 0.27, "barrier_standard_error_is": "from the 0.27 eV by which such a contact's cells usually scatter", "chemical_potentials_against_the_elements_eV": {"Al": -2.6, "Ga": -0.65, "N": -0.65, "Ta": -0.16, "Cr": -0.08}, "cells": [{"contact_face": "(0001)", "contact_strains_percent": [-1.3, -1.3], "area_angstrom2": 60.0, "formula": "Al27Cr51Ga28N63Ta31", "electron_barrier_eV": 1.98, "hole_barrier_eV": 2.21, "interface_energy_J_per_m2": 1.54, "rough_electron_barrier_at_the_opposite_face_eV": 0.77, "k_mesh": [4, 4, 1], "largest_force_eV_per_angstrom": 0.209, "relaxation_settled": true, "thickest_mixed_layer_angstrom": 0.5, "contact_atoms": 82, "contact_atoms_over_3.6_angstrom_from_the_semiconductors": 60, "structure_from_the_learned_potential": {"lattice_angstrom": [[6.291, 5.448, 0.0], [-7.864, 2.724, 0.0], [0.53, -2.852, 39.887]], "species": ["Cr", "Cr", "Cr", "Cr", "Cr", "Cr", "Cr", "Cr", "Cr", "Ta", "Ta", "Ta", "Cr", "Cr", "Cr", "Ta", "Ta", "Ta", "N", "N", "N", "N", "N", "N", "N", "Ta", "Ga", "Ga", "Ga", "Ga", "N", "N", "N", "N", "N", "N", "N", "Ga", "Ga", "Ga", "Al", "Al", "Al", "Al", "Al", "Al", "Al", "N", "N", "N", "N", "N", "N", "N", "Ga", "Ga", "Ga", "Ga", "Ga", "Ga", "Ga", "N", "N", "N", "N", "N", "N", "N", "Al", "Al", "Al", "Al", "Al", "Al", "Al", "N", "N", "N", "N", "N", "N", "N", "Ga", "Ga", "Ga", "Ga", "Ga", "Ga", "Ga", "N", "N", "N", "N", "N", "N", "N", "Al", "Al", "Al", "Al", "Al", "Al", "Al", "N", "N", "N", "N", "N", "N", "N", "Ga", "Ga", "Ga", "Ga", "Ga", "Ga", "Ga", "N", "N", "N", "N", "N", "N", "N", "Al", "Al", "Al", "Al", "Al", "Al", "N", "N", "N", "N", "N", "N", "N", "Ta", "Ta", "Cr", "Ta", "Cr", "Cr", "Ta", "Ta", "Ta", "Cr", "Cr", "Cr", "Cr", "Cr", "Cr", "Cr", "Cr", "Cr", "Ta", "Ta", "Ta", "Cr", "Cr", "Cr", "Ta", "Ta", "Ta", "Cr", "Cr", "Cr", "Cr", "Cr", "Cr", "Cr", "Cr", "Cr", "Ta", "Ta", "Ta", "Cr", "Cr", "Cr", "Ta", "Ta", "Ta", "Cr", "Cr", "Cr", "Cr", "Cr", "Cr", "Cr", "Cr", "Cr", "Ta", "Ta", "Ta", "Cr", "Cr", "Cr", "Ta", "Ta", "Ta"], "cartesian_positions_angstrom": [[-0.517, 5.626, -13.332], [0.222, 1.603, -13.296], [-1.293, 3.375, -13.291], [3.469, 4.23, -13.247], [1.835, 6.068, -13.334], [-6.043, 2.482, -13.353], [-2.094, 1.133, -13.304], [-2.849, 5.194, -13.226], [-5.155, 4.729, -13.21], [1.181, 3.84, -11.722], [-2.213, 7.574, -11.67], [-3.634, 2.776, -11.727], [-6.356, 3.936, -11.186], [-1.373, 4.763, -11.042], [3.182, 5.649, -11.07], [0.33, 6.754, -11.137], [-1.021, 2.156, -10.883], [-3.952, 5.392, -10.694], [2.723, 4.089, -9.915], [-0.074, 3.678, -9.844], [-1.804, 6.347, -10.042], [-2.781, 3.728, -10.042], [4.713, 5.989, -9.934], [2.054, 6.868, -10.06], [-5.48, 4.167, -9.741], [1.219, 5.161, -9.313], [-1.615, 6.392, -8.123], [-6.225, 3.655, -8.038], [-3.128, 3.614, -8.139], [-1.577, 0.795, -8.039], [1.545, 2.707, -7.243], [-7.793, 2.721, -7.368], [-0.0, 5.429, -7.39], [3.165, 5.398, -7.252], [-3.13, 5.442, -7.357], [-1.674, 2.612, -7.292], [-4.673, 2.896, -7.199], [3.109, 3.579, -7.912], [-0.105, 3.426, -7.842], [1.645, 6.52, -7.151], [-4.708, 2.867, -5.302], [-3.128, 5.444, -5.427], [-1.605, 2.686, -5.382], [-0.071, 5.409, -5.395], [0.027, -0.001, -5.434], [1.557, 2.722, -5.356], [3.219, 5.385, -5.325], [-6.312, 3.645, -4.8], [3.151, 3.597, -4.823], [-3.114, 3.657, -4.799], [-1.575, 6.363, -4.859], [-1.55, 0.884, -4.826], [-0.029, 3.623, -4.848], [1.569, 6.369, -4.975], [-6.291, 3.632, -2.846], [3.145, 3.632, -2.846], [-3.145, 3.632, -2.846], [-1.573, 6.356, -2.846], [-1.573, 0.908, -2.846], [0.0, 3.632, -2.846], [1.573, 6.356, -2.846], [-4.718, 2.724, -2.178], [-3.145, 5.448, -2.178], [-1.573, 2.724, -2.178], [0.0, 5.448, -2.178], [0.0, 0.0, -2.178], [1.573, 2.724, -2.178], [3.145, 5.448, -2.178], [-4.718, 2.724, -0.286], [-3.145, 5.448, -0.286], [-1.573, 2.724, -0.286], [0.0, 5.448, -0.286], [0.0, 0.0, -0.286], [1.573, 2.724, -0.286], [3.145, 5.448, -0.286], [-6.291, 3.632, 0.286], [3.145, 3.632, 0.286], [-3.145, 3.632, 0.286], [-1.573, 6.356, 0.286], [-1.573, 0.908, 0.286], [0.0, 3.632, 0.286], [1.573, 6.356, 0.286], [-6.291, 3.632, 2.252], [3.145, 3.632, 2.252], [-3.145, 3.632, 2.252], [-1.573, 6.356, 2.252], [-1.573, 0.908, 2.252], [0.0, 3.632, 2.252], [1.573, 6.356, 2.252], [-4.718, 2.724, 2.919], [-3.145, 5.448, 2.919], [-1.573, 2.724, 2.919], [0.0, 5.448, 2.919], [0.0, 0.0, 2.919], [1.573, 2.724, 2.919], [3.145, 5.448, 2.919], [-4.719, 2.733, 4.811], [-3.139, 5.446, 4.816], [-1.576, 2.725, 4.804], [-0.006, 5.454, 4.804], [0.016, -0.004, 4.812], [1.568, 2.72, 4.81], [3.144, 5.445, 4.809], [-6.289, 3.635, 5.439], [3.133, 3.628, 5.352], [-3.143, 3.618, 5.381], [-1.56, 6.362, 5.394], [-1.559, 0.907, 5.384], [-0.007, 3.637, 5.403], [1.564, 6.362, 5.384], [3.182, 3.573, 7.296], [-1.54, 0.902, 7.316], [1.555, 6.385, 7.317], [-0.011, 3.653, 7.345], [-3.144, 3.686, 7.345], [-1.628, 6.328, 7.37], [-6.28, 3.63, 7.42], [3.142, 5.43, 7.888], [-3.161, 5.448, 7.978], [-1.58, 2.714, 8.04], [1.558, 2.775, 8.044], [-4.669, 2.721, 8.07], [-0.003, 5.463, 8.076], [-1.58, 8.144, 8.082], [3.135, 5.377, 9.669], [-1.658, 2.667, 9.871], [1.532, 2.789, 9.899], [0.107, 5.474, 9.914], [-4.602, 2.762, 9.952], [-1.566, 8.1, 9.958], [-6.249, 3.676, 10.28], [1.699, 6.346, 10.484], [-1.646, 0.813, 10.496], [-0.128, 3.595, 10.633], [2.786, 3.866, 10.84], [-3.074, 3.47, 10.941], [-1.128, 6.492, 11.007], [-1.635, 4.656, 11.983], [3.172, 5.556, 12.182], [-4.206, 5.573, 12.231], [-6.247, 3.676, 12.265], [-0.966, 1.74, 12.295], [0.642, 6.552, 12.321], [1.039, 3.696, 12.823], [-3.639, 2.83, 13.012], [-2.029, 7.301, 12.991], [-1.288, 3.27, 14.41], [-0.5, 5.477, 14.425], [3.434, 4.147, 14.442], [-2.819, 5.052, 14.441], [-2.077, 0.964, 14.482], [1.875, 5.947, 14.485], [-5.208, 4.62, 14.509], [0.293, 1.439, 14.522], [-5.998, 2.338, 14.566], [-3.627, 2.786, 16.014], [-2.07, 7.318, 16.005], [1.071, 3.694, 15.948], [-4.168, 5.508, 16.45], [-1.017, 1.876, 16.459], [0.554, 6.411, 16.466], [-6.262, 3.696, 17.012], [3.174, 5.5, 16.985], [-1.54, 4.598, 16.98], [-3.895, 4.121, 18.516], [-0.752, 0.482, 18.518], [0.82, 5.029, 18.502], [-4.664, 1.893, 18.522], [-3.101, 6.426, 18.51], [0.049, 2.803, 18.507], [-2.346, 2.335, 18.513], [-0.78, 6.876, 18.517], [2.36, 3.25, 18.509], [-6.26, 3.691, 20.051], [3.175, 5.507, 20.043], [-1.544, 4.598, 20.041], [-4.163, 5.506, 20.535], [-1.02, 1.874, 20.536], [0.555, 6.415, 20.537], [-3.638, 2.782, 21.038], [-2.067, 7.322, 21.032], [1.076, 3.692, 21.025], [0.322, 1.41, 22.561], [1.888, 5.955, 22.562], [-2.833, 5.046, 22.566], [-5.23, 4.581, 22.564], [-2.085, 0.954, 22.569], [-0.522, 5.489, 22.558], [-6.0, 2.348, 22.573], [3.431, 4.176, 22.558], [-1.29, 3.262, 22.567], [-3.638, 2.779, 24.098], [-2.063, 7.328, 24.076], [1.07, 3.691, 24.061], [-4.168, 5.505, 24.596], [-1.017, 1.876, 24.602], [0.557, 6.414, 24.612], [-6.239, 3.685, 25.098], [3.171, 5.508, 25.085], [-1.563, 4.61, 25.098]]}, "structure_relaxed_in_r2scan": {"lattice_angstrom": [[6.291, 5.448, 0.0], [-7.864, 2.724, 0.0], [0.781, -2.668, 39.994]], "species": ["Cr", "Cr", "Cr", "Cr", "Cr", "Cr", "Cr", "Cr", "Cr", "Ta", "Ta", "Ta", "Cr", "Cr", "Cr", "Ta", "Ta", "Ta", "N", "N", "N", "N", "N", "N", "N", "Ta", "Ga", "Ga", "Ga", "Ga", "N", "N", "N", "N", "N", "N", "N", "Ga", "Ga", "Ga", "Al", "Al", "Al", "Al", "Al", "Al", "Al", "N", "N", "N", "N", "N", "N", "N", "Ga", "Ga", "Ga", "Ga", "Ga", "Ga", "Ga", "N", "N", "N", "N", "N", "N", "N", "Al", "Al", "Al", "Al", "Al", "Al", "Al", "N", "N", "N", "N", "N", "N", "N", "Ga", "Ga", "Ga", "Ga", "Ga", "Ga", "Ga", "N", "N", "N", "N", "N", "N", "N", "Al", "Al", "Al", "Al", "Al", "Al", "Al", "N", "N", "N", "N", "N", "N", "N", "Ga", "Ga", "Ga", "Ga", "Ga", "Ga", "Ga", "N", "N", "N", "N", "N", "N", "N", "Al", "Al", "Al", "Al", "Al", "Al", "N", "N", "N", "N", "N", "N", "N", "Ta", "Ta", "Cr", "Ta", "Cr", "Cr", "Ta", "Ta", "Ta", "Cr", "Cr", "Cr", "Cr", "Cr", "Cr", "Cr", "Cr", "Cr", "Ta", "Ta", "Ta", "Cr", "Cr", "Cr", "Ta", "Ta", "Ta", "Cr", "Cr", "Cr", "Cr", "Cr", "Cr", "Cr", "Cr", "Cr", "Ta", "Ta", "Ta", "Cr", "Cr", "Cr", "Ta", "Ta", "Ta", "Cr", "Cr", "Cr", "Cr", "Cr", "Cr", "Cr", "Cr", "Cr", "Ta", "Ta", "Ta", "Cr", "Cr", "Cr", "Ta", "Ta", "Ta"], "cartesian_positions_angstrom": [[-0.919, 5.442, -13.444], [-0.149, 1.34, -13.468], [-1.686, 3.146, -13.39], [3.063, 4.045, -13.29], [1.512, 5.902, -13.436], [-6.377, 2.304, -13.511], [-2.444, 0.892, -13.345], [-3.239, 4.979, -13.281], [-5.54, 4.566, -13.386], [0.623, 3.693, -12.088], [-2.521, 7.173, -11.577], [-3.829, 2.626, -11.622], [-6.737, 3.748, -11.425], [-1.873, 4.627, -11.101], [2.838, 5.369, -11.044], [0.179, 6.611, -11.338], [-1.257, 1.812, -10.998], [-4.68, 5.299, -10.816], [2.376, 3.95, -9.657], [-0.517, 3.369, -10.015], [-1.37, 6.188, -9.948], [-3.342, 3.953, -10.015], [4.509, 5.662, -9.96], [1.78, 6.69, -9.887], [-6.121, 3.879, -9.848], [0.581, 4.916, -9.565], [-1.612, 6.387, -8.05], [-6.269, 3.634, -7.973], [-3.173, 3.71, -8.093], [-1.598, 0.766, -8.065], [1.572, 2.651, -7.156], [-7.845, 2.726, -7.328], [0.037, 5.436, -7.398], [3.156, 5.455, -7.201], [-3.162, 5.49, -7.324], [-1.711, 2.625, -7.312], [-4.695, 2.837, -7.234], [3.056, 3.662, -7.865], [-0.064, 3.387, -7.699], [1.772, 6.561, -7.903], [-4.722, 2.751, -5.356], [-3.144, 5.451, -5.411], [-1.632, 2.692, -5.383], [0.006, 5.456, -5.437], [-0.004, -0.006, -5.411], [1.569, 2.699, -5.305], [3.146, 5.45, -5.338], [-6.306, 3.612, -4.786], [3.148, 3.627, -4.801], [-3.151, 3.646, -4.804], [-1.565, 6.351, -4.846], [-1.566, 0.898, -4.801], [-0.031, 3.633, -4.849], [1.564, 6.366, -4.824], [-6.291, 3.632, -2.846], [3.145, 3.632, -2.846], [-3.145, 3.632, -2.846], [-1.573, 6.356, -2.846], [-1.573, 0.908, -2.846], [0.0, 3.632, -2.846], [1.573, 6.356, -2.846], [-4.718, 2.724, -2.178], [-3.145, 5.448, -2.178], [-1.573, 2.724, -2.178], [0.0, 5.448, -2.178], [0.0, 0.0, -2.178], [1.573, 2.724, -2.178], [3.145, 5.448, -2.178], [-4.718, 2.724, -0.286], [-3.145, 5.448, -0.286], [-1.573, 2.724, -0.286], [0.0, 5.448, -0.286], [0.0, 0.0, -0.286], [1.573, 2.724, -0.286], [3.145, 5.448, -0.286], [-6.291, 3.632, 0.286], [3.145, 3.632, 0.286], [-3.145, 3.632, 0.286], [-1.573, 6.356, 0.286], [-1.573, 0.908, 0.286], [0.0, 3.632, 0.286], [1.573, 6.356, 0.286], [-6.291, 3.632, 2.252], [3.145, 3.632, 2.252], [-3.145, 3.632, 2.252], [-1.573, 6.356, 2.252], [-1.573, 0.908, 2.252], [0.0, 3.632, 2.252], [1.573, 6.356, 2.252], [-4.718, 2.724, 2.919], [-3.145, 5.448, 2.919], [-1.573, 2.724, 2.919], [0.0, 5.448, 2.919], [0.0, 0.0, 2.919], [1.573, 2.724, 2.919], [3.145, 5.448, 2.919], [-4.723, 2.731, 4.817], [-3.144, 5.444, 4.829], [-1.579, 2.723, 4.809], [-0.008, 5.452, 4.809], [0.016, -0.005, 4.818], [1.566, 2.718, 4.819], [3.142, 5.444, 4.817], [-6.29, 3.633, 5.44], [3.129, 3.628, 5.346], [-3.146, 3.612, 5.373], [-1.561, 6.363, 5.379], [-1.558, 0.906, 5.375], [-0.01, 3.636, 5.395], [1.561, 6.362, 5.378], [3.175, 3.57, 7.307], [-1.535, 0.899, 7.318], [1.547, 6.384, 7.323], [-0.015, 3.647, 7.35], [-3.147, 3.672, 7.355], [-1.625, 6.331, 7.366], [-6.282, 3.628, 7.443], [3.142, 5.435, 7.856], [-3.156, 5.441, 7.933], [-1.583, 2.709, 8.023], [1.557, 2.768, 8.032], [-4.676, 2.716, 8.077], [-0.011, 5.461, 8.044], [-1.582, 8.138, 8.08], [3.156, 5.397, 9.645], [-1.624, 2.651, 9.88], [1.544, 2.812, 9.914], [0.072, 5.443, 9.909], [-4.627, 2.717, 9.987], [-1.597, 8.1, 9.988], [-6.265, 3.679, 10.285], [1.651, 6.302, 10.468], [-1.651, 0.827, 10.481], [-0.121, 3.623, 10.58], [2.948, 3.842, 10.693], [-3.067, 3.381, 10.951], [-1.176, 6.469, 11.002], [-1.724, 4.661, 11.961], [3.034, 5.525, 12.15], [-4.312, 5.655, 12.227], [-6.326, 3.72, 12.264], [-1.089, 1.586, 12.372], [0.572, 6.505, 12.327], [0.84, 3.688, 12.988], [-3.732, 2.848, 13.013], [-2.069, 7.268, 13.011], [-1.416, 3.289, 14.433], [-0.615, 5.474, 14.457], [3.31, 4.112, 14.427], [-2.933, 5.038, 14.44], [-2.172, 0.966, 14.449], [1.754, 5.963, 14.457], [-5.336, 4.61, 14.527], [0.182, 1.396, 14.552], [-6.086, 2.321, 14.554], [-3.74, 2.784, 16.03], [-2.183, 7.297, 16.01], [0.945, 3.688, 16.017], [-4.282, 5.498, 16.476], [-1.127, 1.862, 16.495], [0.446, 6.405, 16.506], [-6.378, 3.681, 17.019], [3.065, 5.497, 16.969], [-1.658, 4.595, 17.001], [-4.008, 4.108, 18.524], [-0.863, 0.468, 18.521], [0.707, 5.027, 18.52], [-4.768, 1.882, 18.527], [-3.222, 6.412, 18.51], [-0.062, 2.791, 18.523], [-2.453, 2.322, 18.519], [-0.897, 6.866, 18.524], [2.25, 3.238, 18.514], [-6.37, 3.677, 20.061], [3.071, 5.495, 20.057], [-1.656, 4.588, 20.065], [-4.276, 5.495, 20.546], [-1.128, 1.863, 20.546], [0.449, 6.406, 20.541], [-3.745, 2.772, 21.033], [-2.176, 7.304, 21.022], [0.969, 3.686, 21.016], [0.204, 1.398, 22.545], [1.786, 5.956, 22.568], [-2.94, 5.031, 22.584], [-5.333, 4.578, 22.56], [-2.194, 0.938, 22.579], [-0.638, 5.476, 22.572], [-6.106, 2.343, 22.559], [3.319, 4.17, 22.572], [-1.401, 3.257, 22.575], [-3.741, 2.779, 24.122], [-2.184, 7.295, 24.083], [0.955, 3.685, 24.065], [-4.291, 5.502, 24.613], [-1.129, 1.865, 24.595], [0.45, 6.393, 24.568], [-6.378, 3.682, 25.001], [3.087, 5.506, 25.13], [-1.692, 4.575, 25.15]]}}], "notes_on_the_results": {"notes": ["in cell 1 the two interfaces together hold much more N than the semiconductor's formula gives, as the search could add and remove atoms; a real contact with less N to draw on could have another barrier", "the search could add or remove atoms at the chemical potentials given, as if from a reservoir, and the interface energy includes what that gained; had the two crystals been their only source, with pure elements left over or the alloy's proportions shifted, the same cells would give 2.35 J/m², or less if those elements reacted in turn"]}, "run_times": ["structure search with the learned potential PET-MAD (200 atoms): 1,570 s on 16 vCPUs (AMD EPYC).", "r²SCAN relaxation in our DFT code (200 atoms): 718 s on 16 vCPUs (AMD EPYC).", "r²SCAN single point in our DFT code (200 atoms): 7,624 s on 16 vCPUs (AMD EPYC)."]}